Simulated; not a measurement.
{"formula": "W2Rh2Pt", "space_group": "C2/c", "property": "orbital make-up of the electronic states", "method": {"name": "r²SCAN, with Löwdin's projections of the states", "program": "our DFT code", "known_error": "In our tests on 61 crystals, our DFT code and VASP agreed within 0.05 eV on a centre and 1 point on a share nine times in ten, but another choice of orbitals often changes a share by 10 to 60% of itself, and typically moves a centre by 0.1 eV, or by 0.3 for an early metal's d and 0.7 for a metal's p."}, "notes": ["Our DFT code projects the states on free atoms' orbitals, made orthogonal by Löwdin's method, and our own script averages over energy, so counts and shares are approximate.", "A shell's centre is the mean energy of the middle 80% of its filled states, over all its element's atoms, and its marks are the means around their 10% and 90% points. Its count includes its share of the bonds, so a formally empty shell has one too.", "Energies are from the Fermi level, and states are counted down to −12 eV, or −17 for W 5d. A shell may have gaps between its marks, so its centre is a mean and needn't be a level. Weight in a distant band can pull a mark far out, and the centre too.", "Densities of states are of both spins, and are converged to about 5%, except beside narrow peaks and in dips. Those at the Fermi level are averaged over about 0.1 eV, so beside a steep edge they take in its tail.", "The rest of the states lies in shells that aren't named, such as most elements' outer s, or in no orbital, as between the atoms. Most metals' empty p shells aren't projected on, so their neighbours' counts and shares take in part of that weight.", "These states are calculated without spin–orbit coupling, which would split Pt 5d and W 5d."], "structure": {"cell": {"a": 9.324, "b": 4.787, "c": 7.121, "beta": 111.81}, "sites": [["W", "8f", 0.1058, 0.1597, 0.4655], ["Rh", "8f", 0.1957, 0.3271, 0.1497], ["Pt", "4e", 0, 0.6655, 0.25]], "relaxed_in": "r²SCAN", "starting_structure": "a calculated one from the Alexandria database"}, "values": {"filled_shells": {"W 5d": {"electrons_per_atom": 4.9, "centre_eV": -3.08, "lower_mark_eV": -6.0, "upper_mark_eV": -0.6}, "Rh 4d": {"electrons_per_atom": 8.2, "centre_eV": -3.28, "lower_mark_eV": -5.8, "upper_mark_eV": -1.0}, "Pt 5d": {"electrons_per_atom": 8.8, "centre_eV": -4.38, "lower_mark_eV": -6.2, "upper_mark_eV": -1.6}}, "states_at_the_fermi_level_per_eV_per_atom": 0.67, "mean_states_per_eV_per_atom_in_ranges_from_the_fermi_level": {"−1.5 to 0 eV": 0.84, "−0.3 to 0 eV": 0.76, "0 to 0.3 eV": 0.67, "0 to 1.5 eV": 0.7}, "shares_at_the_fermi_level_percent": {"W 5d": 44, "Rh 4d": 33, "Pt 5d": 11, "the rest": 12}, "states_at_the_fermi_level_per_eV_per_atom_of_its_element": {"W 5d": 0.75, "Rh 4d": 0.55, "Pt 5d": 0.37}}, "ground_state": {"method": "r²SCAN", "program": "our DFT code", "energy_above_hull_meV_per_atom": 98, "magnetic_order": "none"}, "notes_on_the_results": {"notes": ["Within 1.5 eV of the Fermi level the density of states, per eV and atom and averaged over about 0.1 eV, is highest (1.05) at the lower end of that range. Within 1.5 eV of the Fermi level it is lowest (0.61) at +0.40 eV."]}, "run_times": {"this_property": ["Our DFT code, r²SCAN single point with density of states (10 atoms, 486 k-points, 2,560-point k-mesh for the density of states): 34 s on 16 vCPUs (AMD EPYC)."]}}